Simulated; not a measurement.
{"formula": "Ba5SiO4Br6", "space_group": "C2/c", "property": "orbital make-up of the electronic states", "method": {"name": "r²SCAN+rVV10, with Löwdin's projections of the states", "program": "our DFT code", "known_error": "In our tests on 61 crystals, our DFT code and VASP agreed within 0.05 eV on a centre and 1 point on a share nine times in ten, but another choice of orbitals often changes a share by 10 to 60% of itself, and typically moves a centre by 0.1 eV, or by 0.3 for an early metal's d and 0.7 for a metal's p."}, "notes": ["Our DFT code projects the states on free atoms' orbitals, made orthogonal by Löwdin's method, and our own script averages over energy, so counts and shares are approximate.", "A shell's centre is the mean energy of the middle 80% of its filled states, over all its element's atoms, and its marks are the means around their 10% and 90% points. Its count includes its share of the bonds, so a formally empty shell has one too.", "What a shell has below the lowest energy that is counted, as in the 2s bands of N, O and F, is left out, so its count can be short.", "Energies are from the valence-band top, and states are counted down to −12 eV, or −17 for Ba 5p. A shell may have gaps between its marks, so its centre is a mean and needn't be a level. Weight in a distant band can pull a mark far out, and the centre too.", "The shares of the highest filled and the lowest empty state are means over any states that are degenerate with them. Those within 0.3 eV can differ, since a flatter band nearby can outweigh that state.", "The rest of the states lies in shells that aren't named, such as most elements' outer s, or in no orbital, as between the atoms. At the lowest empty state it is so large that the named shells are a poor description. Most metals' empty p shells aren't projected on, so their neighbours' counts and shares take in part of that weight.", "The empty d shell of Ba is projected on for the shares, and not for the counts.", "The d shell of Ba is wide enough to take in part of the neighbours' states, so its weight in the filled states can be too high.", "These states are calculated without spin–orbit coupling, which would split Ba 5p and Br 4p.", "The remaining notes are on the crystal's structure and ground state.", "The gap in r²SCAN+rVV10 is typically 20 to 30% too narrow, by our tests."], "values": {"filled_shells": {"Ba 5p": {"electrons_per_atom": 5.9, "centre_eV": -10.8, "lower_mark_eV": -11.1, "upper_mark_eV": -10.3}, "Si 3p": {"electrons_per_atom": 0.9, "centre_eV": -3.06, "lower_mark_eV": -3.7, "upper_mark_eV": -2.1}, "O 2p": {"electrons_per_atom": 5.3, "centre_eV": -1.51, "lower_mark_eV": -3.8, "upper_mark_eV": -0.3}, "Br 4p": {"electrons_per_atom": 5.8, "centre_eV": -1.35, "lower_mark_eV": -2.3, "upper_mark_eV": -0.5}}, "shares_within_0.3_eV_of_the_valence_band_top_percent": {"O 2p": 54, "Br 4p": 41, "Ba 5d": 3, "the rest": 2}, "shares_within_0.3_eV_of_the_conduction_band_bottom_percent": {"Ba 5d": 76, "O 2p": 2, "Br 4p": 2, "the rest": 19}, "shares_of_the_highest_filled_state_percent": {"O 2p": 60, "Br 4p": 36, "Ba 5d": 2, "the rest": 2}, "shares_of_the_lowest_empty_state_percent": {"Ba 5d": 35, "O 2p": 1, "Br 4p": 1, "the rest": 63}}, "structure": {"cell": {"a": 9.69, "b": 15.154, "c": 12.073, "beta": 105.18}, "sites": [["Ba", "4e", 0, 0.7095, 0.25], ["Ba", "8f", 0.0501, 0.122, 0.4839], ["Ba", "8f", 0.1598, 0.4242, 0.1349], ["Si", "4e", 0, 0.9251, 0.25], ["O", "8f", 0.0773, 0.0195, 0.8658], ["O", "8f", 0.1185, 0.1402, 0.7158], ["Br", "4c", 0.25, 0.25, 0], ["Br", "4e", 0, 0.2564, 0.25], ["Br", "8f", 0.134, 0.3496, 0.5507], ["Br", "8f", 0.1879, 0.4678, 0.8675]], "relaxed_in": "r²SCAN+rVV10", "starting_structure": "a calculated one from the Materials Project"}, "ground_state": {"method": "r²SCAN+rVV10", "program": "our DFT code", "energy_above_hull_meV_per_atom": 0, "magnetic_order": "none"}, "notes_on_the_results": {"notes": ["The highest energy at which Ba 5p holds most of the states is −10.33 eV, and the next band begins 5.40 eV above that."]}, "run_times": {"this_property": ["Our DFT code, r²SCAN+rVV10 single point with density of states, 2 runs (32 atoms, 48 k-points, 245-point k-mesh for the density of states): 2.0 to 2.3 min each on 16 vCPUs (AMD EPYC).", "Of these, the runs added for the analysis of the shells (methods run: r²SCAN+rVV10) used 37 vCPU-minutes.", "Of these, the runs added for the analysis of the band edges (methods run: r²SCAN+rVV10) used 32 vCPU-minutes.", "A calculation may also rest on runs that weren't added for it."]}}